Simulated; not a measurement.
{"formula": "Rb2Cu(H2P2O7)2·2H2O", "space_group": "P-1", "property": "vacancy", "of": {"defect": "P vacancy", "site": ["P", "2i", 0.2472, 0.6885, 0.7577], "charge": 0}, "method": {"name": "r²SCAN supercell, relaxed in a fixed cell", "program": "dft", "known_error": "In 25 pure metals the vacancy's energy was 0.3 eV from the measured one on average and up to 1.1 eV off, and five vacancies other than O's in compounds with a gap were 0.2 to 1.1 eV too low; no alloy or metallic compound was checked, and of magnetic compounds only two oxides, whose O vacancies were 0.3 and 0.9 eV too high."}, "notes": ["It is in a ferromagnetic supercell of 93 atoms that repeats every 10.2 Å.", "In the compound the chemical potential of P is at most its element's, and wherever it is lower, the vacancy costs less by as much.", "Only the neutral defect was calculated, though in a crystal with a gap a charged one may cost less.", "An element's sites are numbered in the order in which the structure lists them.", "The remaining notes are on the crystal's structure and ground state.", "r²SCAN can choose the wrong magnetic order, or give one to a crystal that really has none."], "caution": "Some of these results are doubtful; see the notes after them.", "structure": {"cell": {"a": 6.887, "b": 7.458, "c": 7.827, "alpha": 83.72, "beta": 71.87, "gamma": 84.32}, "sites": [["Rb", "2i", 0.3906, 0.7738, 0.2205], ["Cu", "1a", 0, 0, 0], ["H", "2i", 0.1154, 0.3164, 0.7636], ["H", "2i", 0.132, 0.1864, 0.6157], ["H", "2i", 0.2477, 0.4557, 0.0287], ["H", "2i", 0.4457, 0.2298, 0.3952], ["P", "2i", 0.1734, 0.2302, 0.2334], ["P", "2i", 0.2472, 0.6885, 0.7577], ["O", "2i", 0.0552, 0.2133, 0.7385], ["O", "2i", 0.0659, 0.7284, 0.6657], ["O", "2i", 0.1969, 0.1136, 0.0815], ["O", "2i", 0.2312, 0.8286, 0.887], ["O", "2i", 0.2391, 0.4956, 0.8388], ["O", "2i", 0.2648, 0.4162, 0.1536], ["O", "2i", 0.264, 0.1497, 0.3781], ["O", "2i", 0.435, 0.7122, 0.5854]], "relaxed_in": "r²SCAN", "starting_structure": "a calculated one from the Materials Project"}, "values": {"formation_energy_with_its_atom_put_in_its_element_eV": 10.64, "the_same_with_no_atom_moved_eV": 15.95, "element_as": "black P (space group Cmce; measured enthalpies usually start from red P or else from white P, which lies higher)", "change_of_net_moment_muB": -1.0}, "ground_state": {"method": "r²SCAN", "program": "dft", "energy_above_hull_meV_per_atom": 5, "magnetic_order": "ferromagnetic", "kind_of_order_is_decided_in_this_method": false}, "notes_on_the_results": {"notes": ["Those differ slightly, which adds to the error of any difference between the runs, and can by itself fail a check.", "Of the sites that DFT relaxed, the cheapest is P2.", "Relaxing moves the nearest atoms: 4 O by between 0.63 Å inwards and 0.27 Å outwards. That counts only the distance from the site, and the whole move is up to 1.37 Å. The distances that shorten by 0.4 Å or more, to under 3.6 Å, are 1 O–O from 2.53 to 1.26 Å, 1 O–Rb from 3.51 to 2.84 Å, 1 H–O from 2.64 to 1.03 Å, 1 H–O from 1.49 to 1.05 Å, 1 O–O from 2.54 to 1.45 Å, 1 O–Rb from 3.99 to 3.33 Å and 24 more, which may include new bonds. One further H atom moves by 1.2 Å.", "The crystal's gap in r²SCAN is 1.47 eV, and the vacancy leaves 1.0 empty states in it, about 0.8 eV above the valence band.", "A learned potential (PET-OMat) gave DFT its first guess. It also pushed the atoms around this vacancy to look for other minima, and the lowest that it reached in that way led DFT to a higher form. Ten further starting structures for DFT, on one of the sites, had a new bond or two between the vacancy's anions, or one anion moved into the empty site. One of the second kind gave the lowest form. Such a starting structure might lower another site too. Also relaxed: P2 from its first guess, 0.02 eV higher (its largest move is O's 1.26 Å and its shortest new contact is H–O at 1.08 Å); P2 from a pushed guess, 0.07 eV higher (its largest move is H's 1.36 Å and its shortest new contact is H–O at 1.04 Å); P2 from a starting structure with bonded anions, 0.52 eV higher (its largest move is H's 2.47 Å and its shortest new contact is O–O at 1.30 Å); P2 from a starting structure with bonded anions, 0.64 eV higher; P2 from a starting structure with bonded anions, 0.92 eV higher; P2 from a starting structure with bonded anions, 1.57 eV higher; P2 from a starting structure with bonded anions, 2.87 eV higher; P2 from a starting structure with an anion in the empty site, 2.98 eV higher; P2 from the undistorted crystal, 3.88 eV higher. A further site was relaxed only with that potential, which can't rule out P1.", "The remaining notes are on the crystal's structure and ground state.", "The magnetic order is undecided, since the lowest states are too close to rank with confidence.", "Without a U, the gap in r²SCAN of a compound with moments on an open d shell can be several times too narrow."]}, "run_times": {"this_property": ["The learned potential PET-OMat, relaxations of a supercell with a vacancy (92 atoms, 2 defect positions): 5.3 min on 16 vCPUs (AMD EPYC).", "r²SCAN relaxation in a fixed cell, 14 runs (6 k-points, spin-polarised): from 62 s (93 atoms, 9 steps) to 3.7 min (92 atoms, 21 steps) on 16 vCPUs (AMD EPYC), summing to 32 min.", "r²SCAN single point, 9 runs (spin-polarised): from 14 s (31 atoms, 18 k-points) to 71 s (92 atoms, 18 k-points) on 16 vCPUs (AMD EPYC), summing to 6.7 min.", "r²SCAN relaxation in a fixed cell, with its SCF unconverged (92 atoms, 6 k-points, spin-polarised, 5 steps): 16 min on 16 vCPUs (AMD EPYC).", "r²SCAN relaxation in a fixed cell (92 atoms, 6 k-points, spin-polarised, 35 steps): 59 min on 32 vCPUs (Intel Xeon).", "Together these used 47 vCPU-hours.", "Its runs, timed or not, include those on the perfect crystal, but not any shared ones behind its element's energy."]}}